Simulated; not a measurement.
{"formula": "Sc2SnO2", "space_group": "I4/mmm", "property": "plasma frequency and Fermi velocity", "method": {"name": "r²SCAN", "program": "The DFT code and BoltzTraP2 26.3.1", "known_error": "In our tests on 28 metals, its plasma frequencies missed the measured ones by 13% in the median and were mostly too high, most of all in the magnets Fe and FeSn, at 1.7 and 2.6 times the measured."}, "notes": ["BoltzTraP2 interpolated the bands from 525 irreducible k-points. The sums over the Fermi surface are at 300 K, without spin–orbit coupling. The plasma frequency is Drude's, unscreened. All electrons are taken to have one mean free path λ, which isn't calculated. Correlations that make electrons heavier are left out."], "structure": {"cell": {"a": 3.577, "c": 13.345}, "sites": [["Sc", "4e", 0, 0, 0.3259], ["Sn", "2a", 0, 0, 0], ["O", "4d", 0, 0.5, 0.25]], "relaxed_in": "r²SCAN", "starting_structure": "a calculated one from the Alexandria database"}, "values": {"plasma_frequency_eV": 5.42, "rms_fermi_velocity_1e5_m_per_s": 10.6, "resistivity_times_mean_free_path_1e-16_ohm_m2": 19.7, "lowest_plasma_frequency_eV": 0.57, "highest_plasma_frequency_eV": 6.62, "resistivity_times_mean_free_path_along_best_axis_1e-16_ohm_m2": 13.2, "resistivity_times_mean_free_path_along_worst_axis_1e-16_ohm_m2": null}, "ground_state": {"method": "r²SCAN", "program": "dft", "energy_above_hull_meV_per_atom": 82, "magnetic_order": "none"}, "notes_on_the_results": {"notes": ["The plasma frequency is 6.62 eV in the ab plane and 0.57 along c, with a root mean square of 5.42. On their own k-mesh, these sums have 0.17 states per eV and atom at the Fermi level.", "The resistivity times λ is 13.2 × 10⁻¹⁶ Ω m² in the ab plane and 1100 along c, with a harmonic mean of 19.7. A product of over 999 isn't given as a value, since it is only rough, and the k-mesh's noise can make it far too low."]}, "run_times": {"this_property": ["r²SCAN single point with band energies, 4 runs (5 atoms, 512 k-points): from 8 s (bands at 100 k-points) to 13 s (bands at 320 k-points) on 4 vCPUs (AMD EPYC), summing to 44 s.", "r²SCAN single point with band energies (5 atoms, 512 k-points, bands at 525 k-points): 8 s on 16 vCPUs (AMD EPYC).", "BoltzTraP2, band interpolation and Boltzmann transport, 3 runs (5 atoms, 2 bands): from 7 s (100 irreducible k-points) to 8 s (525 irreducible k-points) on 4 vCPUs (AMD EPYC), summing to 22 s.", "Together these used 6.5 vCPU-minutes."]}}